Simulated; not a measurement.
{"material": "monolayer MoTe₂ on Nb₂CS₂", "family": "contacts to monolayer semiconductors", "design": {"channel": "MoTe2", "contact": "Nb2CS2", "face": null}, "system": "monolayer MoTe₂ on Nb₂CS₂", "channel": "MoTe₂", "contact": "Nb₂CS₂", "contact_structure": "sulfur-ended MXene", "contact_face": "(0001)", "method": "One unstrained sheet on a slab of the contact, relaxed in r²SCAN+rVV10 by our DFT code, with 0.1 eV of Gaussian smearing, from a structure that the learned potential PET-MAD had chosen and relaxed. The free sheet's HSE06 band edges, with spin–orbit shifts from r²SCAN in VASP, are placed by the electrostatic potential at the sheet's innermost atoms. The values are the cells' weighted mean.", "check_against_measurements": {"summary": "Against published spectra of 18 monolayers on clean conductors (such as those of Bruix et al.), hole barriers were 0.20 eV off (root mean square, and 0.64 at worst), and the change from one channel to another 0.13 eV off, while three monolayer transistors' electron barriers (Xing et al. and Liu et al.) were 0.16 to 0.63 eV under the calculated ones. The change from one contact to another is much less sure: in those spectra it was 0.23 eV off, no better than predicting no change (0.20), and in devices, mostly of thicker flakes that were calculated as one sheet, it was 0.34 eV off against 0.42, a gain that rests on one laboratory's series, with only 5 of 14 large calculated changes measured at half their size or more. One more measured contact gave no result, as its relaxation didn't settle. A later comparison, with one spectrum each of MoSSe, WSSe, PtTe₂, phosphorene, arsenene and PbI₂ (such as that of Sakano et al.), was worse: their hole barriers were 0.38 eV off (0.73 for phosphorene), and a change of channel 0.41 eV, against 0.73 for predicting none. Beyond those, only the dichalcogenides of Mo and W, PtSe₂, InSe and GaSe were compared. The other properties, the metallic compounds and most of the other contacts weren't.", "properties": {"electron barrier": {"bar": "missed, with an error of 0.23 eV in a change of contact in spectra, against 0.20 for predicting no change, though it met the bar in devices and, over all the spectra, for a change of channel", "least_change_taken_as_resolved": "0.45 eV"}, "hole barrier": {"bar": "missed, with an error of 0.23 eV in a change of contact in spectra, against 0.20 for predicting no change, though it met the bar in devices and, over all the spectra, for a change of channel", "least_change_taken_as_resolved": "0.45 eV"}}, "failed": {"a barrier's change between two contacts, against spectra": "an error in a change of 0.23 eV, against a bar of 0.40 and 0.20 for predicting no change, though it beat that against devices"}}, "limits": "This is an ideal, clean and static contact to an undoped sheet, unlike a metal that is evaporated straight onto one. The free sheet's edges are moved rigidly, which leaves out the contact's screening of the gap and the mixing of their states. Barriers read from transistors can be far lower. Only pure Fe, Co and Ni have spin, and no charge density wave is looked for. The sheet can shift one thin slab's work function by up to about 0.3 eV.", "definitions": "The electron barrier is the sheet's conduction edge less the Fermi level, and the hole barrier the Fermi level less its valence edge. The spacing is between the two facing planes of atoms. The work of separation parts the two without letting either relax.", "free_sheet": {"structure": "2H", "lattice_A": [3.539, 3.539], "ionisation_energy_eV": 5.079, "electron_affinity_eV": 3.703}, "values": {"electron_barrier_eV": 1.377, "hole_barrier_eV": -0.001, "work_function_of_slab_underside_eV": 5.962, "vacuum_level_change_on_adding_sheet_eV": -0.872, "rigid_work_of_separation_J_per_m2": 0.338, "spacing_between_outer_planes_A": 3.459}, "cells": [{"contact_thickness": "2 layers", "contact_strains": [0.0369, 0.0369], "area_A2": 130.14, "weight": 1, "values": {"electron_barrier_eV": 1.377, "hole_barrier_eV": -0.001, "work_function_of_slab_underside_eV": 5.962, "vacuum_level_change_on_adding_sheet_eV": -0.872, "rigid_work_of_separation_J_per_m2": 0.338, "spacing_between_outer_planes_A": 3.459}, "largest_force_eV_per_A": 0.011, "structure_from_learned_potential": {"cell_A": [[-0.0, 12.259, 0.0], [-10.616, -6.129, 0.0], [0.0, 0.0, 35.149]], "symbols": ["Mo", "Te", "Te", "Mo", "Te", "Te", "Mo", "Te", "Te", "Mo", "Te", "Te", "Mo", "Te", "Te", "Mo", "Te", "Te", "Mo", "Te", "Te", "Mo", "Te", "Te", "Mo", "Te", "Te", "Mo", "Te", "Te", "Mo", "Te", "Te", "Mo", "Te", "Te", "S", "S", "S", "S", "S", "S", "S", "S", "S", "S", "S", "S", "S", "Nb", "Nb", "Nb", "Nb", "Nb", "Nb", "Nb", "Nb", "Nb", "Nb", "Nb", "Nb", "Nb", "C", "C", "C", "C", "C", "C", "C", "C", "C", "C", "C", "C", "C", "Nb", "Nb", "Nb", "Nb", "Nb", "Nb", "Nb", "Nb", "Nb", "Nb", "Nb", "Nb", "Nb", "S", "S", "S", "S", "S", "S", "S", "S", "S", "S", "S", "S", "S", "S", "S", "S", "S", "S", "S", "S", "S", "S", "S", "S", "S", "S", "Nb", "Nb", "Nb", "Nb", "Nb", "Nb", "Nb", "Nb", "Nb", "Nb", "Nb", "Nb", "Nb", "C", "C", "C", "C", "C", "C", "C", "C", "C", "C", "C", "C", "C", "Nb", "Nb", "Nb", "Nb", "Nb", "Nb", "Nb", "Nb", "Nb", "Nb", "Nb", "Nb", "Nb", "S", "S", "S", "S", "S", "S", "S", "S", "S", "S", "S", "S", "S"], "positions_A": [[-10.708, 4.802, 26.356], [-10.715, 6.844, 28.147], [-10.719, 6.853, 24.557], [-7.176, 4.799, 26.354], [-7.176, 6.839, 28.147], [-7.174, 6.84, 24.547], [-8.944, 7.865, 26.352], [-8.947, 9.905, 28.141], [-8.948, 9.903, 24.543], [-10.718, 10.926, 26.345], [-10.711, 12.965, 28.141], [-10.709, 12.971, 24.545], [-5.405, 7.854, 26.354], [-5.408, 9.897, 28.146], [-5.398, 9.888, 24.552], [-7.177, 10.92, 26.348], [-7.18, 12.962, 28.143], [-7.176, 12.96, 24.546], [-8.944, 13.992, 26.347], [-8.942, 16.031, 28.146], [-8.938, 16.044, 24.547], [-1.864, 7.857, 26.352], [-1.861, 9.9, 28.148], [-1.853, 9.905, 24.561], [-3.636, 10.917, 26.359], [-3.641, 12.964, 28.149], [-3.647, 12.959, 24.566], [-5.415, 13.988, 26.356], [-5.409, 16.03, 28.148], [-5.415, 16.03, 24.55], [-1.875, 13.995, 26.356], [-1.869, 16.036, 28.144], [-1.882, 16.036, 24.548], [-3.643, 17.055, 26.353], [-3.634, 19.094, 28.146], [-3.633, 19.093, 24.546], [-0.001, -0.01, 21.102], [-0.807, 3.299, 21.111], [-3.26, 0.954, 21.097], [-5.723, -1.395, 21.108], [-8.168, -3.77, 21.116], [-1.641, 6.604, 21.116], [-4.078, 4.254, 21.114], [-6.531, 1.899, 21.114], [-8.985, -0.464, 21.117], [-2.467, 9.907, 21.1], [-4.911, 7.554, 21.114], [-7.352, 5.186, 21.116], [-9.812, 2.827, 21.113], [-8.711, 6.599, 19.524], [-9.527, -2.357, 19.525], [-1.359, 1.415, 19.519], [-3.818, -0.94, 19.518], [-6.266, -3.298, 19.525], [-10.35, 0.941, 19.525], [-2.179, 4.714, 19.525], [-4.63, 2.364, 19.522], [-7.083, 0.006, 19.524], [-0.55, 10.369, 19.52], [-3.003, 8.013, 19.523], [-5.448, 5.659, 19.526], [-7.899, 3.302, 19.526], [-10.071, -4.24, 18.379], [-0.274, 5.189, 18.381], [-2.723, 2.834, 18.379], [-5.176, 0.479, 18.379], [-7.624, -1.881, 18.38], [-1.094, 8.487, 18.38], [-3.542, 6.131, 18.38], [-5.992, 3.777, 18.38], [-8.443, 1.419, 18.381], [-1.908, -0.468, 18.377], [-4.36, 9.433, 18.379], [-6.807, 7.076, 18.38], [-9.258, 4.717, 18.379], [-0.001, 0.001, 17.226], [-0.817, 3.303, 17.227], [-3.269, 0.947, 17.225], [-5.72, -1.411, 17.226], [-8.168, -3.77, 17.228], [-1.636, 6.602, 17.228], [-4.085, 4.247, 17.227], [-6.536, 1.89, 17.227], [-8.986, -0.469, 17.227], [-2.454, 9.902, 17.226], [-4.903, 7.546, 17.228], [-7.352, 5.188, 17.228], [-9.802, 2.83, 17.227], [-8.711, 6.601, 15.651], [-9.528, -2.357, 15.651], [-1.361, 1.414, 15.651], [-3.811, -0.943, 15.651], [-6.261, -3.3, 15.651], [-10.344, 0.943, 15.651], [-2.178, 4.715, 15.651], [-4.628, 2.357, 15.651], [-7.078, 0.0, 15.651], [-0.544, 10.373, 15.651], [-2.994, 8.015, 15.651], [-5.444, 5.658, 15.651], [-7.894, 3.3, 15.651], [0.0, 0.0, 12.466], [-0.817, 3.3, 12.466], [-3.267, 0.943, 12.466], [-5.716, -1.414, 12.466], [-8.166, -3.772, 12.466], [-1.633, 6.601, 12.466], [-4.083, 4.243, 12.466], [-6.533, 1.886, 12.466], [-8.983, -0.472, 12.466], [-2.45, 9.901, 12.466], [-4.9, 7.544, 12.466], [-7.35, 5.186, 12.466], [-9.8, 2.829, 12.466], [-8.711, 6.601, 10.887], [-9.528, -2.357, 10.887], [-1.361, 1.414, 10.887], [-3.811, -0.943, 10.887], [-6.261, -3.3, 10.887], [-10.344, 0.943, 10.887], [-2.178, 4.715, 10.887], [-4.628, 2.357, 10.887], [-7.078, 0.0, 10.887], [-0.544, 10.373, 10.887], [-2.994, 8.015, 10.887], [-5.444, 5.658, 10.887], [-7.894, 3.3, 10.887], [-10.072, -4.243, 9.733], [-0.272, 5.186, 9.733], [-2.722, 2.829, 9.733], [-5.172, 0.472, 9.733], [-7.622, -1.886, 9.733], [-1.089, 8.487, 9.733], [-3.539, 6.129, 9.733], [-5.989, 3.772, 9.733], [-8.439, 1.414, 9.733], [-1.906, -0.472, 9.733], [-4.355, 9.43, 9.733], [-6.805, 7.072, 9.733], [-9.255, 4.715, 9.733], [0.0, 0.0, 8.581], [-0.817, 3.3, 8.581], [-3.267, 0.943, 8.581], [-5.716, -1.414, 8.581], [-8.166, -3.772, 8.581], [-1.633, 6.601, 8.581], [-4.083, 4.243, 8.581], [-6.533, 1.886, 8.581], [-8.983, -0.472, 8.581], [-2.45, 9.901, 8.581], [-4.9, 7.544, 8.581], [-7.35, 5.186, 8.581], [-9.8, 2.829, 8.581], [-8.711, 6.601, 7.0], [-9.528, -2.357, 7.0], [-1.361, 1.414, 7.0], [-3.811, -0.943, 7.0], [-6.261, -3.3, 7.0], [-10.344, 0.943, 7.0], [-2.178, 4.715, 7.0], [-4.628, 2.357, 7.0], [-7.078, 0.0, 7.0], [-0.544, 10.373, 7.0], [-2.994, 8.015, 7.0], [-5.444, 5.658, 7.0], [-7.894, 3.3, 7.0]]}, "structure_after_dft": {"cell_A": [[-0.0, 12.259, 0.0], [-10.616, -6.129, 0.0], [0.0, 0.0, 35.149]], "symbols": ["Mo", "Te", "Te", "Mo", "Te", "Te", "Mo", "Te", "Te", "Mo", "Te", "Te", "Mo", "Te", "Te", "Mo", "Te", "Te", "Mo", "Te", "Te", "Mo", "Te", "Te", "Mo", "Te", "Te", "Mo", "Te", "Te", "Mo", "Te", "Te", "Mo", "Te", "Te", "S", "S", "S", "S", "S", "S", "S", "S", "S", "S", "S", "S", "S", "Nb", "Nb", "Nb", "Nb", "Nb", "Nb", "Nb", "Nb", "Nb", "Nb", "Nb", "Nb", "Nb", "C", "C", "C", "C", "C", "C", "C", "C", "C", "C", "C", "C", "C", "Nb", "Nb", "Nb", "Nb", "Nb", "Nb", "Nb", "Nb", "Nb", "Nb", "Nb", "Nb", "Nb", "S", "S", "S", "S", "S", "S", "S", "S", "S", "S", "S", "S", "S", "S", "S", "S", "S", "S", "S", "S", "S", "S", "S", "S", "S", "S", "Nb", "Nb", "Nb", "Nb", "Nb", "Nb", "Nb", "Nb", "Nb", "Nb", "Nb", "Nb", "Nb", "C", "C", "C", "C", "C", "C", "C", "C", "C", "C", "C", "C", "C", "Nb", "Nb", "Nb", "Nb", "Nb", "Nb", "Nb", "Nb", "Nb", "Nb", "Nb", "Nb", "Nb", "S", "S", "S", "S", "S", "S", "S", "S", "S", "S", "S", "S", "S"], "positions_A": [[-10.705, 4.803, 26.314], [-10.712, 6.848, 28.105], [-10.718, 6.855, 24.523], [-7.175, 4.801, 26.309], [-7.175, 6.841, 28.105], [-7.171, 6.842, 24.503], [-8.939, 7.868, 26.307], [-8.948, 9.909, 28.097], [-8.947, 9.904, 24.497], [-10.716, 10.926, 26.296], [-10.709, 12.965, 28.096], [-10.71, 12.971, 24.495], [-5.402, 7.85, 26.31], [-5.41, 9.896, 28.104], [-5.396, 9.886, 24.514], [-7.176, 10.919, 26.301], [-7.184, 12.962, 28.098], [-7.179, 12.96, 24.502], [-8.945, 13.992, 26.298], [-8.941, 16.031, 28.102], [-8.939, 16.047, 24.506], [-1.862, 7.852, 26.306], [-1.859, 9.898, 28.105], [-1.853, 9.905, 24.526], [-3.636, 10.916, 26.318], [-3.645, 12.967, 28.106], [-3.648, 12.96, 24.53], [-5.42, 13.989, 26.31], [-5.412, 16.032, 28.105], [-5.419, 16.03, 24.506], [-1.874, 13.996, 26.315], [-1.869, 16.04, 28.101], [-1.885, 16.035, 24.507], [-3.646, 17.052, 26.308], [-3.632, 19.093, 28.104], [-3.633, 19.09, 24.505], [0.001, -0.016, 21.039], [-0.804, 3.294, 21.049], [-3.257, 0.948, 21.032], [-5.721, -1.4, 21.046], [-8.166, -3.776, 21.058], [-1.639, 6.598, 21.056], [-4.074, 4.246, 21.057], [-6.529, 1.894, 21.054], [-8.983, -0.47, 21.059], [-2.464, 9.901, 21.035], [-4.908, 7.549, 21.058], [-7.35, 5.18, 21.062], [-9.809, 2.819, 21.052], [-8.706, 6.598, 19.482], [-9.52, -2.357, 19.481], [-1.353, 1.413, 19.474], [-3.815, -0.939, 19.473], [-6.262, -3.296, 19.482], [-10.349, 0.938, 19.481], [-2.173, 4.71, 19.481], [-4.627, 2.363, 19.479], [-7.082, 0.009, 19.48], [-0.549, 10.365, 19.475], [-3.001, 8.009, 19.48], [-5.445, 5.657, 19.486], [-7.899, 3.301, 19.483], [-10.067, -4.245, 18.314], [-0.271, 5.184, 18.316], [-2.72, 2.83, 18.313], [-5.174, 0.476, 18.312], [-7.622, -1.884, 18.315], [-1.092, 8.482, 18.313], [-3.54, 6.127, 18.316], [-5.99, 3.774, 18.316], [-8.441, 1.415, 18.316], [-1.906, -0.473, 18.309], [-4.359, 9.429, 18.313], [-6.805, 7.072, 18.317], [-9.255, 4.712, 18.314], [0.002, -0.005, 17.148], [-0.813, 3.301, 17.15], [-3.265, 0.946, 17.147], [-5.721, -1.413, 17.149], [-8.168, -3.774, 17.151], [-1.634, 6.6, 17.151], [-4.081, 4.246, 17.151], [-6.533, 1.888, 17.151], [-8.984, -0.472, 17.152], [-2.454, 9.899, 17.147], [-4.904, 7.544, 17.151], [-7.349, 5.184, 17.152], [-9.8, 2.824, 17.15], [-8.711, 6.601, 15.58], [-9.528, -2.357, 15.58], [-1.361, 1.414, 15.58], [-3.811, -0.943, 15.58], [-6.261, -3.3, 15.58], [-10.344, 0.943, 15.58], [-2.178, 4.715, 15.58], [-4.628, 2.357, 15.58], [-7.078, 0.0, 15.58], [-0.544, 10.373, 15.58], [-2.994, 8.015, 15.58], [-5.444, 5.658, 15.58], [-7.894, 3.3, 15.58], [0.0, 0.0, 12.565], [-0.817, 3.3, 12.565], [-3.267, 0.943, 12.565], [-5.716, -1.414, 12.565], [-8.166, -3.772, 12.565], [-1.633, 6.601, 12.565], [-4.083, 4.243, 12.565], [-6.533, 1.886, 12.565], [-8.983, -0.472, 12.565], [-2.45, 9.901, 12.565], [-4.9, 7.544, 12.565], [-7.35, 5.186, 12.565], [-9.8, 2.829, 12.565], [-8.711, 6.601, 10.996], [-9.528, -2.357, 10.996], [-1.361, 1.414, 10.996], [-3.811, -0.943, 10.996], [-6.261, -3.3, 10.996], [-10.344, 0.943, 10.996], [-2.178, 4.715, 10.996], [-4.628, 2.357, 10.996], [-7.078, 0.0, 10.996], [-0.544, 10.373, 10.996], [-2.994, 8.015, 10.996], [-5.444, 5.658, 10.996], [-7.894, 3.3, 10.996], [-10.072, -4.243, 9.829], [-0.272, 5.186, 9.829], [-2.722, 2.829, 9.829], [-5.172, 0.472, 9.829], [-7.622, -1.886, 9.829], [-1.089, 8.487, 9.829], [-3.539, 6.129, 9.829], [-5.989, 3.772, 9.829], [-8.439, 1.414, 9.829], [-1.906, -0.472, 9.829], [-4.355, 9.43, 9.829], [-6.805, 7.072, 9.829], [-9.255, 4.715, 9.829], [0.0, 0.0, 8.664], [-0.817, 3.3, 8.664], [-3.267, 0.943, 8.664], [-5.716, -1.414, 8.664], [-8.166, -3.772, 8.664], [-1.633, 6.601, 8.664], [-4.083, 4.243, 8.664], [-6.533, 1.886, 8.664], [-8.983, -0.472, 8.664], [-2.45, 9.901, 8.664], [-4.9, 7.544, 8.664], [-7.35, 5.186, 8.664], [-9.8, 2.829, 8.664], [-8.711, 6.601, 7.094], [-9.528, -2.357, 7.094], [-1.361, 1.414, 7.094], [-3.811, -0.943, 7.094], [-6.261, -3.3, 7.094], [-10.344, 0.943, 7.094], [-2.178, 4.715, 7.094], [-4.628, 2.357, 7.094], [-7.078, 0.0, 7.094], [-0.544, 10.373, 7.094], [-2.994, 8.015, 7.094], [-5.444, 5.658, 7.094], [-7.894, 3.3, 7.094]]}}], "notes_on_the_results": {"notes": ["in the slab's own method the sheet's valence edge lies at +0.01 eV from the Fermi level, so with 0.1 eV of smearing holes enter that band and hold the Fermi level there; the hole barrier uses HSE06's edge with its spin–orbit shift, which lies at +0.00 eV from that one"]}, "run_times": ["starting structure from the learned potential PET-MAD (166 atoms): 50 s on 16 vCPUs (AMD EPYC).", "r²SCAN+rVV10 relaxation in our DFT code (166 atoms): 842 s on 60 vCPUs (AMD EPYC).", "r²SCAN+rVV10 single point in our DFT code (166 atoms): 385 s on 60 vCPUs (AMD EPYC).", "r²SCAN+rVV10 single points on the whole and its two parts in our DFT code (166 atoms): 160 s on 60 vCPUs (AMD EPYC)."]}